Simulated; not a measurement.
{"formula": "BaRhPdAl5", "space_group": "Imm2", "property": "electric field gradients and quadrupole couplings", "method": {"name": "r²SCAN", "program": "our DFT code", "known_error": "In our tests on 74 crystals, 83 quadrupole couplings of various elements lay typically 10% from the measured ones, and within 25% four times in five, though small ones can be far off."}, "notes": ["The gradients are for atoms at rest. Vzz is the tensor's principal value of largest size. A coupling is the size of eQVzz/h, for the isotope's tabulated quadrupole moment Q (Stone, IAEA, INDC(NDS)-0833, 2021). A site's number counts its element's sites in the structure's order.", "The gradient at Pd is what is left of large parts that cancel. In our repeats of gradients over 0.3 × 10²¹ V/m² that passed our other checks, our DFT code's and VASP's sizes differed by over a quarter at 3 of 36 sites of Pd and 12 of 55 of Pt."], "caution": "Some of these results are doubtful; see the notes after them.", "structure": {"cell": {"a": 4.194, "b": 7.326, "c": 10.31}, "sites": [["Ba", "2a", 0, 0, 0], ["Rh", "2b", 0, 0.5, 0.2267], ["Pd", "2b", 0, 0.5, 0.7689], ["Al", "2b", 0, 0.5, 0.9997], ["Al", "4d", 0, 0.1836, 0.6657], ["Al", "4d", 0, 0.1902, 0.3343]], "relaxed_in": "r²SCAN", "starting_structure": "a calculated one from the Open Quantum Materials Database"}, "values": {"sites": {"Ba": {"Vzz_1e21_V_per_m2": 10.2, "asymmetry": 0.46, "isotope": "137Ba", "quadrupole_coupling_size_MHz": 58.4, "highest_NQR_line_MHz": 30.2}, "Rh": {"Vzz_1e21_V_per_m2": 1.67, "asymmetry": 0.52}, "Pd": {"Vzz_1e21_V_per_m2": -2.34, "asymmetry": 0.29, "isotope": "105Pd", "quadrupole_coupling_size_MHz": 37.3, "highest_NQR_line_MHz": 11.0}, "Al1": {"Vzz_1e21_V_per_m2": -5.54, "asymmetry": 0.03, "Vzz_axis": "along c (along its bonds to Pd and Rh)", "isotope": "27Al", "quadrupole_coupling_size_MHz": 19.6, "highest_NQR_line_MHz": 5.89}, "Al2": {"Vzz_1e21_V_per_m2": 2.79, "asymmetry": 0.14, "Vzz_axis": "along c", "isotope": "27Al", "quadrupole_coupling_size_MHz": 9.88, "highest_NQR_line_MHz": 2.95}, "Al3": {"Vzz_1e21_V_per_m2": 2.14, "asymmetry": 0.85, "Vzz_axis": "at 68° to its shortest bond (to Rh)", "isotope": "27Al", "quadrupole_coupling_size_MHz": 7.59, "highest_NQR_line_MHz": 2.06}}}, "ground_state": {"method": "r²SCAN", "program": "our DFT code", "energy_above_hull_meV_per_atom": 23, "magnetic_order": "none"}, "notes_on_the_results": {"notes": ["By Löwdin's projections, Al1's p orbital along the axis of Vzz holds 0.80 electrons, and the two across it 0.60 each on average; Al2's p orbital along the axis of Vzz holds 0.64 electrons, and the two across it 0.73 each on average; Al3's p orbital along the axis of Vzz holds 0.67 electrons, and the two across it 0.74 each on average. These counts move charge from anions to cations, so they compare only between sites with like neighbours, and to about 0.03 electron. In our tests an imbalance of under 0.2 electron followed the gradient poorly.", "At Ba, Rh and Pd, a coarser mesh of k-points may change the gradient by up to a quarter, or by 0.04 × 10²¹ V/m² where it is small.", "Where the asymmetry is near 1, Vzz's sign and axis say little."]}, "run_times": {"this_property": ["Our DFT code, r²SCAN single point with electric field gradients, 2 runs (8 atoms): 12 s (1,215 k-points) and 19 s (2,560 k-points) on 16 vCPUs (AMD EPYC).", "Our DFT code, r²SCAN single point (8 atoms, 576 k-points): 29 s on 4 vCPUs (AMD EPYC).", "Together these used 10 vCPU-minutes."]}}